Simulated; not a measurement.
{"formula": "AgPO3", "space_group": "P2_1/c", "property": "refractive index and optical absorption", "method": {"name": "r²SCAN by independent particles, moved to HSE06's gap, without excitons, local fields, phonons or spin–orbit coupling", "program": "dft", "known_error": "In our tests on 54 crystals with direct gaps over 1.2 eV, it missed the refractive index measured below the gap by 3% on average, while Abbe numbers were about a quarter too high, and absorption near the edge was often only half the measured."}, "notes": ["The onsets share the error of HSE06's gap. In our tests on 80 compounds of Cu or Ag, HSE06 missed the measured gap by 0.35 eV on average, and was usually too narrow.", "The remaining notes are on the crystal's structure and ground state.", "r²SCAN puts Cu's and Ag's filled d levels too high, so such a compound's gap is typically 0.8 to 1.5 eV too narrow, and can close."], "values": {"refractive_index_at_long_wavelengths": 1.73, "electronic_permittivity": 2.99, "refractive_index_at_589_nm": 1.75, "refractive_index_at_589_nm_by_polarisation": {"nearly perpendicular to the ab plane": 1.73, "at 9° from a": 1.75, "along b": 1.76}, "birefringence_at_long_wavelengths": 0.026, "birefringence_at_589_nm": 0.028, "abbe_number": 54, "onset_of_direct_absorption_at_1_per_μm_eV": 4.59, "onset_above_band_gap_eV": 0.77, "onset_of_direct_absorption_at_10_per_μm_eV": 6.95, "direct_absorption_at_589_nm_per_μm": 0, "efficiency_of_an_ideal_solar_cell_0.5_μm_thick_by_direct_absorption_percent": 0.0}, "structure": {"cell": {"a": 7.348, "b": 5.972, "c": 13.643, "beta": 118.53}, "sites": [["Ag", "4e", 0.0068, 0.1737, 0.1208], ["Ag", "4e", 0.2323, 0.0869, 0.4644], ["P", "4e", 0.242, 0.696, 0.2284], ["P", "4e", 0.435, 0.6065, 0.6115], ["O", "4e", 0.1166, 0.6379, 0.7525], ["O", "4e", 0.1339, 0.5512, 0.1267], ["O", "4e", 0.2449, 0.0323, 0.0443], ["O", "4e", 0.3617, 0.5461, 0.3376], ["O", "4e", 0.4341, 0.6829, 0.7246], ["O", "4e", 0.4777, 0.7, 0.0569]], "relaxed_in": "r²SCAN", "starting_structure": "a measured one from the Crystallography Open Database"}, "ground_state": {"method": "r²SCAN", "program": "dft", "energy_above_hull_meV_per_atom": 0, "magnetic_order": "none"}, "notes_on_the_results": {"notes": ["Every transition is moved up by 1.36 eV, which makes the least direct gap 3.84 eV, as in HSE06. That is also its band gap, to within 0.02 eV.", "The transition across r²SCAN's least direct gap, at Γ, is forbidden or nearly so: its Kane energy 2|p|²/m is under 0.01 eV. No transition at that point up to 3.0 eV higher has a mean Kane energy of 1 eV.", "Direct absorption that is under 1 per μm, but can still matter in a thick piece, begins at the least direct gap of 3.84 eV.", "Some polarisation reaches 1 per μm at 4.56 eV, and at 4.66 eV all of them do, a spread of 0.09 eV. The first polarisation lies at 8° from a and the last perpendicular to the ab plane, 79° apart."]}, "run_times": {"this_property": ["HSE06 single point with band energies (40 atoms, 18 k-points, bands at 6 k-points): 72 s on 16 vCPUs (AMD EPYC).", "r²SCAN single point with independent-particle optics, 2 runs (40 atoms, 36 k-points): 21 s (1 k-point for the optics, 56 empty bands) and 6.4 min (115 empty bands) on 16 vCPUs (AMD EPYC).", "Together these used 2.1 vCPU-hours."]}}